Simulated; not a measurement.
{"formula": "C20H18", "space_group": "C2", "property": "effective masses", "method": {"name": "r²SCAN+rVV10 without spin–orbit coupling or phonons, as the bare bands' conductivity masses, averaged over each edge's carriers at 300 K", "program": "The DFT code and BoltzTraP2 26.3.1"}, "notes": ["A carrier's mass is the harmonic mean over directions.", "The distance to the next band is the least at one k-point, among the states within 0.1 eV of the edge.", "Values are capped at 50 mₑ. A heavier mass is only rough, and the interpolation's noise can make it far too light.", "Coordinates of k are in the reciprocal axes of the conventional cell.", "The remaining notes are on the crystal's structure and ground state.", "In a crystal of molecules, the gap in r²SCAN+rVV10 was typically 35 to 45% narrower than by G₀W₀ in our tests."], "structure": {"cell": {"a": 11.906, "b": 4.553, "c": 13.046, "beta": 110.96}, "sites": [["C", "4c", 0.0039, 0, 0.3807], ["C", "4c", 0.0516, 0.2048, 0.4766], ["C", "4c", 0.113, 0.9346, 0.6455], ["C", "4c", 0.1136, 0.0727, 0.1517], ["C", "4c", 0.1396, 0.5839, 0.8008], ["C", "4c", 0.1639, 0.0897, 0.5697], ["C", "4c", 0.1633, 0.9036, 0.0901], ["C", "4c", 0.1879, 0.7533, 0.7367], ["C", "4c", 0.1874, 0.2449, 0.2374], ["C", "4c", 0.2129, 0.4117, 0.886], ["H", "4c", 0.0173, 0.0695, 0.134], ["H", "4c", 0.0433, 0.5846, 0.7827], ["H", "4c", 0.0601, 0.9234, 0.3365], ["H", "4c", 0.0675, 0.4239, 0.4495], ["H", "4c", 0.1072, 0.7643, 0.0242], ["H", "4c", 0.1477, 0.3758, 0.285], ["H", "4c", 0.1744, 0.2808, 0.9346], ["H", "4c", 0.2181, 0.9442, 0.539], ["H", "4c", 0.2228, 0.2702, 0.6133]], "relaxed_in": "r²SCAN+rVV10", "starting_structure": "a measured one from the Crystallography Open Database"}, "values": {"electron_mass_mₑ": 4.2, "electron_masses_by_direction_mₑ": {"along b": 2.3, "at 10° from a": 6.6, "at 10° from the normal to the ab plane": 8.9}, "electron_density_of_states_mass_mₑ": 4.0, "effective_density_of_conduction_states_at_300_K_per_cm3": 2e+20, "conduction_bottom_at": "zone-boundary point k = (1, 0, 0)", "distance_to_the_next_conduction_band_eV": 0.0, "hole_mass_mₑ": 3.9, "hole_masses_by_direction_mₑ": {"along b": 1.6, "along [101]": 6.3, "at 6° from [10−1]": "over 50"}, "hole_density_of_states_mass_mₑ": 6.7, "effective_density_of_valence_states_at_300_K_per_cm3": 4.4e+20, "valence_top_at": "near k = (0.13, 0.52, −0.13)", "distance_to_the_next_valence_band_eV": 0.03}, "ground_state": {"method": "r²SCAN+rVV10", "program": "dft", "energy_above_hull_meV_per_atom": 155, "magnetic_order": "none"}, "notes_on_the_results": {"notes": ["Holes, whose edge lies at a point near k = (0.13, 0.52, −0.13): 1.65 mₑ along b, 6.32 along [101] and 140 at 6° from [10−1], with a harmonic mean of 3.89. Their density-of-states mass, with all bands and valleys, is 6.74 mₑ. At the edge's own wavevector, the next band lies 0.12 eV lower. Among the states within 0.1 eV of the edge, that vertical distance falls to about 0.03 eV.", "The remaining notes are on the crystal's structure and ground state.", "Its volume ends 5% smaller than in the measured structure from which it began. The calculation leaves out thermal and zero-point expansion."], "on_the_method": {"known_error": "We have no test on crystals of molecules or on bands as narrow as its electrons' and holes', whose masses depend strongly on the functional, and whose real carriers often hop as small polarons."}}, "run_times": {"this_property": ["r²SCAN+rVV10 single point with band energies, 5 runs (38 atoms, 36 k-points): from 6 s (bands at 1 k-point) to 27 s (bands at 320 k-points) on 16 vCPUs (AMD EPYC), summing to 97 s.", "BoltzTraP2, band interpolation and Boltzmann transport (38 atoms, 4 bands, 287 irreducible k-points): 2 s on 4 vCPUs (AMD EPYC).", "Together these used 26 vCPU-minutes."]}}